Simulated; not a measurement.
{"formula": "Fe5Ga2B2", "space_group": "Cmce", "property": "surface energy and work function", "of": {"face": "(0 0 1)", "termination": "2 Fe, with B at 0.34 Å beneath it as cut"}, "method": {"name": "r²SCAN on a slab", "program": "dft", "known_error": "In our r²SCAN tests on four faces of Fe and Ni, work functions were 0.25 to 1.0 eV too low, and Fe's mean surface energy matched measurement; other magnets' are untested."}, "notes": ["The slab was started in the crystal's magnetic order, and no other was tried at the face.", "The surface stress is rough: in our test on one face of a metal, it went from 0.8 to 1.9 N/m with the mesh and the thickness.", "The moments are sizes, for each element's outermost atoms, however deep those lie. Each is within a sphere whose radius is about 0.4 of its atom's shortest bond, so a change in that bond at the face changes the value by that alone.", "The cut breaks 33.7 Fe–Fe (2.43 to 2.88 Å), 16.8 Fe–B (2.13 to 2.21 Å), 11.2 Fe–Ga (2.54 Å) and 5.6 Ga–Ga (2.80 Å) bonds per nm², for the two new faces together.", "The slab is bare and stoichiometric. A learned potential (PET-OMat) chose its cut and starting positions, from which r²SCAN relaxed it. A reconstruction may have been missed, and no other thickness was tried.", "The remaining notes are on the crystal's structure and ground state.", "r²SCAN puts the magnetic metals Cr, Fe and Co too low in energy beside many of their compounds, so one that has been made can seem unstable, most of all where that element is among its competing phases.", "r²SCAN can give a metal moments that are too large, or that the real one lacks, and can choose the wrong order."], "values": {"surface_energy_J_per_m2": 2.2, "work_function_eV": 4.43, "tensile_surface_stress_averaged_over_directions_N_per_m": 0.8, "outer_atoms_move_out_from_slab_middle_A": {"Fe": -0.26}, "moment_within_spheres_of_topmost_atoms_μB": {"Fe": 2.47}, "their_moment_within_spheres_in_the_crystal_μB": {"Fe": 2.22}}, "structure": {"cell": {"a": 12.871, "b": 5.538, "c": 5.473}, "sites": [["Fe", "4a", 0, 0, 0], ["Fe", "16g", 0.1067, 0.173, 0.3228], ["Ga", "8d", 0.2272, 0, 0], ["B", "8f", 0, 0.1168, 0.6145]], "relaxed_in": "r²SCAN", "starting_structure": "a calculated one from the Alexandria database", "slab": {"atoms": 72, "thickness_A": 10.9, "surface_cell": {"a": 5.54, "b": 12.87, "gamma": 90.0}}}, "ground_state": {"method": "r²SCAN", "program": "dft", "energy_above_hull_meV_per_atom": 74, "magnetic_order": "antiferromagnetic"}, "run_times": {"this_property": ["The learned potential PET-OMat, first guess at the structure, which DFT may not use (36 atoms): 9 s on 4 vCPUs (Intel Xeon).", "The learned potential PET-OMat, screening and relaxations of candidate slabs, 5 runs: from 9 s (at most 96 atoms) to 3.6 min (at most 112 atoms, 5 faces) on 16 vCPUs (Intel Xeon), summing to 8.4 min.", "r²SCAN relaxation in a fixed cell (36 atoms, 49 k-points, spin-polarised, cell with vacuum, 5 steps): 6 s on one H100 GPU.", "r²SCAN single point (36 atoms, 100 k-points, spin-polarised, cell with vacuum): 6 s on one H100 GPU.", "r²SCAN single point (36 atoms, 600 k-points, spin-polarised): 66 s on 16 vCPUs (AMD EPYC).", "r²SCAN relaxation in a fixed cell, 3 runs (21 k-points, spin-polarised, cell with vacuum): from 4.1 min (72 atoms, 7 steps) to 22 min (108 atoms, 6 steps) on 16 vCPUs (Intel Xeon), summing to 36 min.", "r²SCAN single point, 5 runs (spin-polarised): from 1.7 min (36 atoms, 600 k-points) to 23 min (108 atoms, 40 k-points, cell with vacuum) on 16 vCPUs (Intel Xeon), summing to 48 min.", "Together these used 25 vCPU-hours and 11 s of an H100.", "These runs were for 4 cuts of its faces together."]}}